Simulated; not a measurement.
{"formula": "PdSeIBr", "space_group": "P-1", "property": "electric field gradients and quadrupole couplings", "method": {"name": "r²SCAN+rVV10", "program": "dft", "known_error": "In our tests on 74 crystals, 83 quadrupole couplings of various elements lay typically 10% from the measured ones, and within 25% four times in five, though small ones can be far off."}, "notes": ["The gradients are for atoms at rest. Vzz is the tensor's principal value of largest size. A coupling is the size of eQVzz/h, for the isotope's tabulated quadrupole moment Q (Stone, IAEA, INDC(NDS)-0833, 2021).", "Spin–orbit coupling is left out, which can move the gradients at and beside I. In our tests it moved some heavy elements' by next to nothing, and Bi's in Bi₂Se₃ by over half."], "caution": "The crystal's structure or ground state is in some doubt; see the notes after the results.", "values": {"sites": {"Pd": {"Vzz_1e21_V_per_m2": null}, "Se": {"Vzz_1e21_V_per_m2": 43.8, "asymmetry": 0.06}, "I": {"Vzz_1e21_V_per_m2": -35.6, "asymmetry": 0.15, "isotope": "127I", "quadrupole_coupling_size_MHz": 592, "highest_NQR_line_MHz": 177}, "Br": {"Vzz_1e21_V_per_m2": 70.9, "asymmetry": 0.05, "Vzz_axis": "towards a neighbouring Se", "isotope": "79Br", "quadrupole_coupling_size_MHz": 530, "highest_NQR_line_MHz": 265}}}, "structure": {"cell": {"a": 4.147, "b": 6.858, "c": 8.793, "alpha": 115.98, "beta": 92.94, "gamma": 98.3}, "sites": [["Pd", "2i", 0.251, 0.2632, 0.0026], ["Se", "2i", 0.3426, 0.6623, 0.1642], ["I", "2i", 0.1331, 0.8284, 0.793], ["Br", "2i", 0.3307, 0.2702, 0.5769]], "relaxed_in": "r²SCAN+rVV10", "starting_structure": "a calculated one, made by putting other elements into a structure from the Materials Project or the Crystallography Open Database and relaxing it with the learned potential PET-OMat"}, "ground_state": {"method": "r²SCAN+rVV10", "program": "dft", "energy_above_hull_meV_per_atom": 33, "magnetic_order": "none"}, "notes_on_the_results": {"notes": ["In 10²¹ V/m², Vzz comes out as −5.46 (asymmetry 0.26) at Pd. That isn't given as a value, since it's what is left of large parts that cancel, on which our codes have disagreed.", "By Löwdin's projections, Br's p orbital along the axis of Vzz holds 1.29 electrons, and the two across it 1.94 each on average. These counts move charge from anions to cations, so they compare only between sites with like neighbours, and to about 0.03 electron. In our tests such counts followed large changes of a gradient, but not always those of about 10%.", "The remaining notes are on the crystal's structure and ground state.", "In our tests on compounds of Rh, Ir, Pd, Pt or Au with oxygen or a halogen, so narrow a gap in r²SCAN+rVV10 was typically 45 to 65% narrower than HSE06's, which may itself be too wide."]}, "run_times": {"this_property": ["r²SCAN+rVV10 single point with electric field gradients (8 atoms, 192 k-points): 12 s on 16 vCPUs (Intel Xeon).", "r²SCAN+rVV10 single point (8 atoms, 192 k-points): 18 s on 16 vCPUs (Intel Xeon).", "Together these used 8.0 vCPU-minutes."]}}